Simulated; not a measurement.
{"material": "amorphous Ge₂₁In₂₀P₁₂Se₄₇", "nominal_atomic_percent": {"Ge": 21.0, "In": 20.0, "P": 12.0, "Se": 47.0}, "how_its_cells_were_made": "A learned potential (a NEP) cooled 6 melts of about 100 atoms (starting temperature 1200 K) at 0.7 K/ps, under 0.3 GPa, and another, PET-MAD, annealed them. VASP, in r²SCAN+rVV10 without spin, then relaxed each glass's atoms and volume at 0 K. The melts were cooled under a load, which was chosen to bring six trial glasses near their measured densities. So fast a quench leaves more disorder than a real glass has, and the composition may really crystallise or unmix.", "cells": 6, "density": {"method": "The volume that VASP's r²SCAN+rVV10 gave after the learned potential's quench.", "known_error": "It was about 4% under the measured density in 32 chalcogenide glasses and films.", "g_per_cm3": 4.97}, "thermal_conductivity": {"method": "Calculated by the harmonic theory of Allen and Feldman, in r²SCAN+rVV10 without spin, by our plane-wave PAW DFT code. That relaxed each cell's atoms again at its volume, to 0.003 eV/Å, and found its force constants by perturbation theory, at 300 eV and Γ. They were interpolated to 4×4×4 wavevectors, with the long-ranged forces of the Born charges. Those forces are left out in cell 4, and the levels there are smeared by 0.05 eV. A mode's diffusivity sums its couplings to the others by the heat flux, and we gave that sum's delta function a Gaussian's standard deviation of 0.42 to 0.46 meV, which is four spacings of the lower half of the modes. The modes have Bose–Einstein statistics, and the structure is frozen at every temperature. Anharmonicity, the long free paths of sound waves, any electrons' heat and a film's interfaces are left out.", "known_error": "It usually reads low, and it failed its check on changes. For about 35 chalcogenide glasses and films at room temperature, it gave a median of about 0.75 of the measured value, and 0.6 to 1.15 for eight in ten. Most bulk selenides read about 0.7, as did Ge₂Sb₂Te₅, the best-measured film, while one laboratory's films and two Te-rich glasses mostly read high. It followed the changes among bulk Ge–Ga–Se glasses, but among like tellurides it did worse than assuming none. Other temperatures are unchecked, and many such glasses soften or crystallise below 600 K.", "numerical_tests": "In tests on about ten chalcogenide cells, another k-point moved the value at 300 K by up to 4%, and the recommended 500 eV by about 1% at most. Leaving out the Born charges' forces lowered it by 2 to 6%. VASP's force constants, with our own sum, gave 7% more in one cell. Twice the atoms moved GeSe₂'s by −1 ± 3%.", "cautions": ["Some of these results are doubtful; see the notes after them."], "at_300_k_w_per_m_k": 0.207, "its_standard_error_over_the_cells": 0.003, "by_cell_at_300_k_w_per_m_k": {"1": 0.201, "2": 0.217, "3": 0.206, "4": 0.213, "5": 0.198, "6": 0.206}, "thermal_diffusivity_at_300_k_mm2_per_s": 0.14, "by_temperature_w_per_m_k": {"100 K": 0.181, "150 K": 0.196, "200 K": 0.202, "250 K": 0.205, "300 K": 0.207, "400 K": 0.209, "500 K": 0.209, "600 K": 0.21}, "notes_on_the_results": {"cautions": ["In cell 4, some interpolated modes away from Γ are imaginary, and are left out.", "Cell 4: Its response to a field was very uneven, or off by over 10% by the program's estimate, so it was run again without the field."]}}, "minimum_thermal_conductivity": {"method": "Cahill and Pohl's formula, for comparison, with the speeds of sound from Voigt's averages of VASP's r²SCAN+rVV10 elastic constants. For those a learned potential proposed how the ions follow a strain.", "known_error": "It reads high. For about 35 chalcogenides, the value at 300 K was a median 1.3 times the measured one, and 1.1 to 2.1 for eight in ten. Such cells' Young's moduli average about 14% under the measured ones, so the speeds are probably a little low.", "longitudinal_and_transverse_speeds_km_per_s": [3.0, 1.64], "at_300_k_w_per_m_k": 0.38, "at_high_temperature_w_per_m_k": 0.39}, "thermodynamics": {"method": "Our harmonic sums over the same r²SCAN+rVV10 modes of our DFT code, at constant volume.", "known_error": "They weren't checked against measurements. They leave out anharmonicity, expansion, the glass transition and the configurational entropy.", "heat_capacity_j_per_g_k": {"100 K": 0.216, "150 K": 0.258, "200 K": 0.279, "250 K": 0.291, "300 K": 0.298, "400 K": 0.305, "500 K": 0.309, "600 K": 0.311}, "vibrational_entropy_at_300_k_j_per_k_and_mole_of_atoms": 39.4, "zero_point_energy_mev_per_atom": 28.0}, "vibrations": {"method": "Our sums over the same harmonic r²SCAN+rVV10 modes and Allen–Feldman diffusivities of our DFT code, with the cells pooled. A participation ratio is 1 where all atoms share a mode's energy equally.", "known_error": "They weren't checked against measurements. In four cells of various glasses, VASP's wavenumbers agreed within about 5 cm⁻¹ (root mean square). So small a cell describes the lowest band poorly, and overstates a localised mode's participation ratio.", "columns": ["per cent of the modes", "their mean diffusivity in mm²/s", "per cent of the conductivity at 300 K", "their mean participation ratio at Γ", "per cent of the infrared intensity at Γ, by the Born charges of cells 1, 2, 3, 5 and 6"], "by_wavenumber_per_cm": {"0 to 50": [12.5, 0.354, 33.5, 0.37, 3.3], "50 to 100": [25.5, 0.196, 37.5, 0.44, 11.7], "100 to 150": [16.8, 0.109, 13.5, 0.33, 18.2], "150 to 200": [18.2, 0.082, 10.7, 0.26, 33.1], "200 to 250": [13.5, 0.045, 4.2, 0.18, 18.9], "250 to 300": [6.3, 0.014, 0.6, 0.07, 8.6], "300 to 350": [2.4, 0.005, 0.1, 0.05, 2.7], "350 to 400": [2.1, 0.002, 0.0, 0.04, 1.2], "400 to 450": [1.9, 0.001, 0.0, 0.04, 1.6], "450 to 500": [0.8, 0.001, 0.0, 0.03, 0.7]}}, "dielectric_response": {"method": "Perturbation theory in r²SCAN+rVV10 by our DFT code, on one shifted k-point, with the ions' part from the harmonic modes at Γ. One soft mode can dominate that part in a cell, so these are medians over cells 1, 2, 3, 5 and 6.", "known_error": "These weren't checked against measurements, and defect levels in a quenched cell's gap can inflate them. In 99 chalcogenide cells the electronic constant was a median 6% above that of a method in VASP, and the static one 9%. In cells 1, 2, 3, 5 and 6, the program warned that the k-points may be too few for this response.", "electronic_dielectric_constant": 10.5, "static_dielectric_constant": 22.7, "mean_born_charges_e": {"Ge": 1.93, "In": 3.22, "P": -0.36, "Se": -2.14}}, "run_times": ["r²SCAN+rVV10 relaxation, perturbation theory with a field and Allen–Feldman sums in our DFT code, 6 runs (100 atoms): 849 to 976 s each on 16 vCPUs (AMD EPYC).", "r²SCAN+rVV10 relaxation, perturbation theory and Allen–Feldman sums in our DFT code (100 atoms): 618 s on 16 vCPUs (AMD EPYC)."]}